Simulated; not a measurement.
{"formula": "Hf2IrPd", "space_group": "Fm-3m", "property": "optical response and colour of a metal", "method": {"name": "r²SCAN", "program": "dft", "known_error": "In our tests on 21 metals, its reflectance near 633 nm missed the measured one by 4 percentage points in the median, but by 19 to 28 in copper, TiN and AuAl₂, and in an earlier test by 38 in VN."}, "notes": ["The spectrum is that of independent particles, without local fields or spin–orbit coupling. The free electrons' damping isn't calculated, but taken as 0.1 eV. The transitions between bands are smeared by 0.1 eV, and their lifetimes, which would smooth peaks and dips, are left out.", "A reflectance is a flat surface's at normal incidence, and the colour is that of its mirror reflection in daylight. They and ε are means over polarisations. The film is free-standing and has that mean ε, and the sunlight is AM1.5G. The sphere is far smaller than the wavelength, and a value for a range is a mean over photon energy. The dip is the lowest clear local minimum from 390 to 750 nm, and its place is only rough.", "The lowest plasmon is taken as the first energy at which ε₁ rises through zero with an ε₂ under 2, or under 5 if that zero is sharp. The strongest peak of energy loss can lie far higher. Over 8 eV ε₁ often grazes zero, so the plasmon can be many eV wide, and another zero could have counted. Its energy hasn't been tested against measurement."], "structure": {"cell": {"a": 6.567}, "sites": [["Hf", "8c", 0.25, 0.25, 0.25], ["Ir", "4a", 0, 0, 0], ["Pd", "4b", 0.5, 0.5, 0.5]], "relaxed_in": "r²SCAN", "starting_structure": "a calculated one from the Materials Project"}, "values": {"unscreened_plasma_energy_of_free_electrons_eV": 5.37, "lowest_plasmon_eV": 12.52, "interband_onset_eV": null, "reflectance_percent": {"450 nm": 24, "550 nm": 48, "633 nm": 66, "650 nm": 68}, "permittivity_at_633_nm": {"ε1": -8.6, "ε2": 8.6}, "dip_in_reflectance": {"wavelength_nm": 470, "reflectance_percent": 23}, "interband_ε2": {"0.5 eV": 60, "0.75 eV": 51, "1 eV": 45, "1.25 eV": 21, "1.5 eV": 15, "2 eV": 7.6, "3 eV": 5.6, "5 eV": 14}, "plasmonic_quality_−ε1/ε2_at_633_nm": 0.99, "colour_CIELAB": {"L*": 75, "a*": 9, "b*": 31, "C*": 33}, "sunlight_absorbed_by_an_opaque_piece_percent": 38, "daylight_through_a_10_nm_film_percent": 53, "absorption_of_a_small_sphere_in_water_um2_per_um3": {"400 to 700 nm": 25, "700 to 1350 nm": 4.8}, "mean_interband_ε2_from_800_to_2500_nm": 37}, "ground_state": {"method": "r²SCAN", "program": "dft", "energy_above_hull_meV_per_atom": 54, "magnetic_order": "none"}, "notes_on_the_results": {"notes": ["The mean ε₁ first rises through zero at 2.47 eV, but with an ε₂ of 4.9 that is too damped to count as a plasmon. With such a loss a zero counts only if its width is under a fifth of its energy, and this one's width is 0.69 eV. The lowest zero that is sharp, or has little loss, is the plasmon at 12.52 eV.", "Up to 8 eV, the mean ε₂ of the transitions between bands has a local peak of 16 at 4.7 eV. It is already over 1 at 0.3 eV, the lowest energy that is looked at, so no onset is given. A clear window, in which it stays under 1 just above the plasmon, is looked for only where the plasmon lies under 5 eV.", "Between 0.5 and 5 eV, a small sphere of it in water absorbs with its most prominent peak at 2.29 eV, where its cross-section for each volume is 42 μm² per μm³ and ε is −2.4 + 5.6i. The sphere's plasmon needs ε₁ near −3.5 and a small ε₂.", "The remaining notes are on the crystal's structure and ground state.", "The crystal lies 54 meV per atom above another structure of this formula, one built by analogy with a form of Hf₂CoPd, in space group C2/m."]}, "run_times": {"this_property": ["r²SCAN single point with independent-particle optics (4 atoms, 1,024 k-points, 87 bands, k·p interpolation between the k-points): 35 s on 4 vCPUs (Intel Xeon)."]}}